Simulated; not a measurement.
{"formula": "Ag2ZnAlF7", "space_group": "Imma", "property": "electric field gradients and quadrupole couplings", "method": {"name": "r²SCAN", "program": "dft", "known_error": "In our tests on 74 crystals, 83 quadrupole couplings of various elements lay typically 10% from the measured ones, and within 25% four times in five, though small ones can be far off."}, "notes": ["The gradients are for atoms at rest. Vzz is the tensor's principal value of largest size. A coupling is the size of eQVzz/h, for the isotope's tabulated quadrupole moment Q (Stone, IAEA, INDC(NDS)-0833, 2021). A site's number counts its element's sites in the structure's order.", "The remaining notes are on the crystal's structure and ground state.", "r²SCAN puts Cu's and Ag's filled d levels too high, so such a compound's gap is typically 1 to 2 eV too narrow, and can close."], "values": {"sites": {"Ag1": {"Vzz_1e21_V_per_m2": -3.93, "asymmetry": 0.67}, "Ag2": {"Vzz_1e21_V_per_m2": 7.53, "asymmetry": 0.16}, "Zn": {"Vzz_1e21_V_per_m2": -2.12, "asymmetry": 0.11, "isotope": "67Zn", "quadrupole_coupling_size_MHz": 6.25, "highest_NQR_line_MHz": 1.87}, "Al": {"Vzz_1e21_V_per_m2": 0.42, "asymmetry": 0.26, "Vzz_axis": "at 77° to its shortest bond (to F)", "isotope": "27Al", "quadrupole_coupling_size_MHz": 1.48, "highest_NQR_line_MHz": 0.44}, "F1": {"Vzz_1e21_V_per_m2": 5.79, "asymmetry": 0.32}, "F2": {"Vzz_1e21_V_per_m2": 5.83, "asymmetry": 0.11}, "F3": {"Vzz_1e21_V_per_m2": 7.83, "asymmetry": 0.38}}}, "structure": {"cell": {"a": 7.204, "b": 10.119, "c": 7.611}, "sites": [["Ag", "4a", 0, 0, 0], ["Ag", "4c", 0.25, 0.25, 0.25], ["Zn", "4d", 0.25, 0.25, 0.75], ["Al", "4b", 0, 0, 0.5], ["F", "4e", 0, 0.25, 0.8639], ["F", "8h", 0, 0.0868, 0.2893], ["F", "16j", 0.1801, 0.1105, 0.5718]], "relaxed_in": "r²SCAN", "starting_structure": "a calculated one from the Materials Cloud three-dimensional crystals database, as copied in the data set Massive Atomic Diversity"}, "ground_state": {"method": "r²SCAN", "program": "dft", "energy_above_hull_meV_per_atom": 1, "magnetic_order": "none"}, "notes_on_the_results": {"notes": ["By Löwdin's projections, Al's p orbital along the axis of Vzz holds 0.37 electrons, and the two across it 0.38 each on average. These counts move charge from anions to cations, so they compare only between sites with like neighbours, and to about 0.03 electron. In our tests an imbalance of under 0.2 electron followed the gradient poorly."]}, "run_times": {"this_property": ["r²SCAN single point with electric field gradients (22 atoms, 5×5×5 k-mesh): 19 s on 4 vCPUs (AMD EPYC).", "r²SCAN single point (22 atoms, 5×5×5 k-mesh): 21 s on 4 vCPUs (AMD EPYC).", "Together these used 2.7 vCPU-minutes."]}}